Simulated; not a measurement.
{"formula": "LiV2O5", "space_group": "Pmn2_1", "property": "orbital make-up of the electronic states", "method": {"name": "r²SCAN+U (U = 1 eV on V), with Löwdin's projections of the states", "program": "our DFT code", "known_error": "In our tests on eleven compounds of Cr to Ni, VASP's U, which acts on other orbitals than our DFT code's, gave the d states 1 to 9 points more of the valence edge, in one made the lowest empty state another band's, and moved the d states' centre up by up to 0.4 eV and the anion's p down by up to 0.6 in the five where those were compared, while another choice of orbitals often changes a share by 10 to 60% of itself."}, "notes": ["Our DFT code projects the states on free atoms' orbitals, made orthogonal by Löwdin's method, and our own script averages over energy, so counts and shares are approximate.", "A shell's centre is the mean energy of the middle 80% of its filled states, over all its element's atoms, and its marks are the means around their 10% and 90% points. Its count includes its share of the bonds, so a formally empty shell has one too.", "What a shell has below the lowest energy that is counted, as in the 2s bands of N, O and F, is left out, so its count can be short.", "Energies are from the valence-band top, and states are counted down to −12 eV. A shell may have gaps between its marks, so its centre is a mean and needn't be a level. Weight in a distant band can pull a mark far out, and the centre too.", "The U lowers the filled states of the shell that it acts on and raises the empty ones, so these figures depend on its size.", "The shares of the highest filled and the lowest empty state are means over any states that are degenerate with them. Those within 0.3 eV can differ, since a flatter band nearby can outweigh that state.", "The rest of the states lies in shells that aren't named, such as most elements' outer s, or in no orbital, as between the atoms. Most metals' empty p shells aren't projected on, so their neighbours' counts and shares take in part of that weight.", "The remaining notes are on the crystal's structure and ground state.", "r²SCAN+U can choose the wrong magnetic order, or give one to a crystal that really has none.", "A U can give moments to a compound with one d electron that really has none, as it does the metal SrVO₃, and VO₂, whose ions really pair."], "caution": "The crystal's structure or ground state is in some doubt; see the notes after the results.", "structure": {"cell": {"a": 3.522, "b": 4.712, "c": 11.373}, "sites": [["Li", "2a", 0, 0.1918, 0], ["V", "2a", 0, 0.3599, 0.4009], ["V", "2a", 0, 0.416, 0.7009], ["O", "2a", 0, 0.0205, 0.4277], ["O", "2a", 0, 0.0791, 0.6944], ["O", "2a", 0, 0.4593, 0.2311], ["O", "2a", 0, 0.4949, 0.8761], ["O", "2a", 0, 0.5257, 0.5536]], "relaxed_in": "r²SCAN+U (U = 1 eV on V)", "starting_structure": "a calculated one from the Materials Project"}, "values": {"filled_shells": {"V 3d": {"electrons_per_atom": 2.9, "centre_eV": -4.34, "lower_mark_eV": -6.1, "upper_mark_eV": -0.7}, "O 2p": {"electrons_per_atom": 4.8, "centre_eV": -4.02, "lower_mark_eV": -6.0, "upper_mark_eV": -2.4}}, "shares_within_0.3_eV_of_the_valence_band_top_percent": {"V 3d": 82, "O 2p": 16, "the rest": 1}, "shares_within_0.3_eV_of_the_conduction_band_bottom_percent": {"V 3d": 78, "O 2p": 20, "the rest": 3}, "shares_of_the_highest_filled_state_percent": {"V 3d": 77, "O 2p": 21, "the rest": 2}, "shares_of_the_lowest_empty_state_percent": {"V 3d": 75, "O 2p": 23, "the rest": 2}}, "ground_state": {"method": "r²SCAN+U", "program": "our DFT code", "energy_above_hull_meV_per_atom": 52, "magnetic_order": "antiferromagnetic"}, "notes_on_the_results": {"notes": ["The remaining notes are on the crystal's structure and ground state.", "The crystal lies 52 meV per atom above another structure of this formula, one from the Materials Project in space group Pnma.", "The electrons with a U may settle in several states, and this is the lowest that a search found in this cell."]}, "run_times": {"this_property": ["Our DFT code, r²SCAN+U single point with density of states (32 atoms, 75 k-points, 500-point k-mesh for the density of states, spin-polarised): 4.6 min on 16 vCPUs (AMD EPYC)."]}}